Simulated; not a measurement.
{"guest": "Si", "face": "Rh(100)", "about": "Si on the face and between the atoms under it. That bears on whether it gathers at the face of a growing film of Rh, or is buried in it.", "coverage": "1 Si atom in the cell, or 1.7 on each nm²", "method": "Plane-wave PAW DFT in VASP 6.6.1, with its usual datasets at 450 eV. rev-vdW-DF2 made the structures, from the proposals of the learned potential PET-MAD. RPBE, BEEF-vdW and r²SCAN+rVV10 are single points on those, with all lengths scaled to each one's own lattice. The face is an ideal one, in a small cell with no other defect, and energies are electronic unless they say otherwise. The slab is Rh48, 9.4 Å thick with its lowest 16 atoms held, in a cell of 0.58 nm² by 23 Å. Its k-mesh is 3×3 for structures and 5×5 for energies, which are extrapolated from a Gaussian smearing of 0.2 eV, and have a dipole correction. The slab's runs have no spin, and each state was tested for a magnet from one start in rev-vdW-DF2. Against rev-vdW-DF2's, lengths are +1.2% in RPBE, +1.2% in BEEF-vdW, -0.3% in r²SCAN+rVV10. A depth is measured from the surface that a ball of radius 4 Å traces as it rolls over the film's nuclei. An atom is on the face where that is negative, shallow down to 2.15 Å, and deep from there to 4.3 Å.", "search": "PET-MAD relaxed 45 starts of the atom, on the face and under it, and found 2 minima that leave the other atoms on their sites. DFT relaxed the lowest few of each zone, and also started in up to three shallow holes where PET-MAD has no minimum. A zone's state is the lowest that ended there. Any structure in which whole planes of the film had slid was set aside, even if lower, since these values are for the unfaulted film.", "known_errors": ["Our check against measurements, mostly quoted ones, had only lone atoms in pure metals, with no halogen and only two on a lattice site. It added the interstitials' zero-point energies. For the deepest H's energy against the enthalpy of solution in the bulk, in 14 cases (H), rev-vdW-DF2 was off by a mean 0.11 eV (24% of their mean size), and by 21% in the changes between them, which met our mark. The first figure is 42% in RPBE, 52% in BEEF-vdW and 23% in r²SCAN+rVV10. For the face's state against the deepest, beside the enthalpy of segregation, in 15 cases (C, S, Si and H), rev-vdW-DF2 was off by a mean 0.29 eV (23% of their mean size), and by 56% in the changes between them, which missed our mark. The first figure is 25% in RPBE, 25% in BEEF-vdW and 30% in r²SCAN+rVV10. Those on a lattice site were off by 0.70 eV (50%) and 0.75 eV (79%), against measurements that we had marked beforehand as weak.", "In random samples, the differences between a case's states and tops moved by a mean 0.01 eV (1% of their mean size) and at most 0.10 eV, in 174 cases, with two more k-points each way in rev-vdW-DF2. Lone atoms' formation energies then moved by a mean 0.01 eV (1% of their mean size) and at most 0.14 eV, in 171 cases. The Bader charges' grid wasn't tested.", "Our DFT code, a second code with its own datasets, differed on the energies between states and tops by a mean 0.02 eV (1% of their mean size) and at most 0.14 eV, in 122 cases, and in r²SCAN+rVV10 by a mean 0.02 eV (1% of their mean size) and at most 0.15 eV, in 122 cases. It didn't repeat the formation energies.", "On lattice sites, a larger slab moved those differences in rev-vdW-DF2 by a mean 0.11 eV (13% of their mean size) and at most 0.53 eV, in 18 cases, and the formation energies by a mean 0.09 eV (5% of their mean size) and at most 0.59 eV, in 20 cases.", "Between the atoms, a larger slab moved those differences in rev-vdW-DF2 by a mean 0.08 eV (4% of their mean size) and at most 0.37 eV, in 9 cases, and the formation energies by a mean 0.05 eV (4% of their mean size) and at most 0.20 eV, in 9 cases.", "With three times the starts, on the same potential, 1 of 119 states and 1 of 15 tops were new or over 0.05 eV lower."], "states": {"on the face": {"formation_energy_eV": {"from": "solid Si", "rev-vdW-DF2": -2.0, "RPBE": -1.88, "BEEF-vdW": -1.8, "r²SCAN+rVV10": -2.17, "range": "0.37 eV, 19% of their mean size", "signs": "agree"}, "in_rev-vdW-DF2": {"depth_Å": -1.75, "height_over_the_clean_face's_outermost_atoms_Å": 1.33, "nearest_neighbours_Å": {"Rh": [2.34, 2.34, 2.34, 2.34]}, "bader_charge_e": 0.79, "largest_move_of_a_film_atom_Å": 0.09, "strain_energy_of_the_film_without_its_guests_on_the_structures_mesh_eV": 0.13, "wavenumbers_cm-1": "275 277 281", "it_and_its_neighbours_Å": "Si 0.00 0.00 1.33; Rh 0.00 1.97 0.06; Rh 1.97 0.00 0.06; Rh -1.97 0.00 0.06; Rh 0.00 -1.97 0.06"}}, "shallow": "No minimum was found that leaves the other atoms on their sites. DFT's starts there ended 1 on the face and 2 with one of the film's atoms moved by over 1.5 Å. The lowest structure at that depth, with one of the film's atoms moved by over 1.5 Å, lies +0.65 eV from the state on the face, in rev-vdW-DF2 on the structures' mesh.", "deep": "No minimum was found that leaves the other atoms on their sites. DFT's starts there ended 1 with one of the film's atoms moved by over 1.5 Å. The lowest structure at that depth, with one of the film's atoms moved by over 1.5 Å, lies +2.45 eV from the state on the face, in rev-vdW-DF2 on the structures' mesh."}, "run_times": ["rev-vdW-DF2 single points on a crystal at several volumes in VASP, 2 runs (1 to 2 atoms): 361 to 395 s each on 16 vCPUs (AMD EPYC).", "RPBE single points on a crystal at several volumes in VASP, 2 runs (1 to 2 atoms): 23 to 28 s each on 16 vCPUs (AMD EPYC, Intel Xeon).", "BEEF-vdW single points on a crystal at several volumes in VASP, 2 runs (1 to 2 atoms): 242 to 395 s each on 16 vCPUs (AMD EPYC, Intel Xeon).", "r²SCAN+rVV10 single points on a crystal at several volumes in VASP, 2 runs (1 to 2 atoms): 82 to 367 s each on 16 vCPUs (AMD EPYC).", "a search with the learned potential PET-MAD, 3 runs (48 to 49 atoms): 18 to 119 s each on 16 vCPUs (AMD EPYC, Intel Xeon).", "rev-vdW-DF2 relaxation of a slab in VASP, with the learned potential PET-MAD choosing the steps, 7 runs (48 to 49 atoms): 665 to 2,836 s each on 16 vCPUs (AMD EPYC, Intel Xeon).", "rev-vdW-DF2 single point on a slab in VASP, with Bader's charges by critic2, 2 runs (48 to 49 atoms): 1,003 to 1,098 s each on 16 vCPUs (AMD EPYC).", "RPBE, BEEF-vdW and r²SCAN+rVV10 single points on a slab in VASP, 2 runs (48 to 49 atoms): 4,822 to 6,689 s each on 16 vCPUs (AMD EPYC).", "rev-vdW-DF2 test for spin in VASP (48 atoms): 4,755 s on 16 vCPUs (AMD EPYC).", "rev-vdW-DF2 test for spin, force constants of a guest, and single point without it in VASP (49 atoms): 5,460 s on 16 vCPUs (AMD EPYC)."]}